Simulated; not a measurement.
{"material": "amorphous Ta₀.₈Y₀.₂O₂.₃ on monolayer WS₂", "family": "amorphous insulators on monolayer channels", "design": {"channel": "WS2", "host": "Ta", "guest": "Y", "share": 0.2, "nitrogen": 0}, "what": "one cell of amorphous Ta₀.₈Y₀.₂O₂.₃", "formula": "Ta24Y6O69", "method": "Quenched from the melt with the learned potential PET-MAD, which also gave the vibrations, and relaxed with its cell in r²SCAN (our DFT code). The gap with vibrations is from one snapshot, so its difference from the gap at rest is noisy. A gap is at Γ. It passes over one filled level for every 20 anions, and up to as many empty ones that are spread over fewer than ten atoms. The optical permittivity is from r²SCAN in VASP.", "check_against_measurements": {"summary": "This method failed its check, against 20 barriers for holes by photoemission on MoS₂ and WS₂ of one or more layers. A change of insulator was 1.31 eV off (root mean square), where 0.5 was allowed and predicting no change gives 1.28. The values were 1.0 eV off, and the worst, one each of TiO₂ and ZnO, 2.5 eV. Three changes of channel on silica were 0.95 eV off, against 0.57. Six conduction edges by internal photoemission were from 0.4 eV too low to 1.4 eV too high. These figures are from before hydrogen was tethered to the anions in the melt. The channel's gap, which the barrier for electrons subtracts, is unchecked, as are the density, the permittivity and the bonds.", "properties": {}}, "caveats": ["By our own rule, a cell is partly crystallised if its cations' strongest Bragg peak is over half a perfect crystal's. Glassy ones have 0.15 to 0.4 of it, and some lie between.", "The hybrid's gaps of these glasses can miss those of real films by about 2 eV either way. Silica's is 9.9 eV against a measured 8.9 (Afanas'ev and Stesmans, 2000)."], "quench_ps": 13.8, "partly_crystallised": false, "density_g_cm3": 6.629, "optical_permittivity_zz": 3.789, "gap_ev": {"r2scan": 4.024, "hse06": 5.085, "dielectric_dependent_pbe0": 5.981, "dielectric_dependent_pbe0_with_vibrations": 5.933}, "cations": {"Ta": {"anions_around": 5.5, "median_bond_angstrom": 1.949}, "Y": {"anions_around": 7.0, "median_bond_angstrom": 2.334}}, "largest_force_left_ev_angstrom": 0.024, "structure_from_learned_potential": {"lattice_angstrom": [[11.462, 0.0, 0.0], [0.0, 11.462, 0.0], [0.0, 0.0, 11.462]], "sites_fractional": [["O", 0.0184, 0.5891, 0.0585], ["Y", 0.4515, 0.3492, 0.9016], ["O", 0.9315, 0.458, 0.5934], ["O", 0.7915, 0.6115, 0.0214], ["Ta", 0.2253, 0.323, 0.3587], ["O", 0.8743, 0.9536, 0.7483], ["O", 0.0851, 0.3721, 0.4439], ["Ta", 0.9232, 0.2791, 0.6011], ["O", 0.1497, 0.584, 0.606], ["O", 0.5145, 0.5141, 0.3406], ["Ta", 0.607, 0.7175, 0.5911], ["O", 0.3994, 0.0024, 0.744], ["O", 0.2941, 0.4273, 0.7795], ["O", 0.3153, 0.439, 0.4546], ["O", 0.4908, 0.1547, 0.8802], ["Ta", 0.9786, 0.832, 0.7886], ["Ta", 0.4013, 0.648, 0.0698], ["Ta", 0.7972, 0.0422, 0.1025], ["O", 0.8623, 0.9032, 0.0474], ["Ta", 0.038, 0.5302, 0.4985], ["O", 0.3005, 0.3863, 0.2296], ["O", 0.0688, 0.664, 0.8307], ["O", 0.236, 0.3018, 0.9946], ["Ta", 0.9121, 0.8034, 0.3799], ["O", 0.5948, 0.2486, 0.3355], ["O", 0.8145, 0.1303, 0.2445], ["O", 0.6452, 0.987, 0.1446], ["O", 0.1649, 0.8162, 0.1592], ["O", 0.556, 0.9456, 0.9233], ["O", 0.2874, 0.7209, 0.7437], ["O", 0.9323, 0.648, 0.445], ["O", 0.0676, 0.2846, 0.6958], ["Ta", 0.2422, 0.0413, 0.8197], ["O", 0.4001, 0.8017, 0.1641], ["O", 0.5239, 0.79, 0.7162], ["O", 0.2734, 0.5905, 0.9532], ["O", 0.4447, 0.7273, 0.9339], ["O", 0.3059, 0.9299, 0.9299], ["O", 0.0131, 0.3271, 0.0605], ["O", 0.305, 0.1918, 0.4046], ["Ta", 0.3877, 0.0393, 0.4343], ["Ta", 0.0312, 0.9178, 0.0907], ["Ta", 0.7931, 0.9944, 0.6072], ["O", 0.1081, 0.5689, 0.3262], ["O", 0.972, 0.0854, 0.0845], ["O", 0.6746, 0.4282, 0.1549], ["Y", 0.5864, 0.8194, 0.2694], ["O", 0.2979, 0.1986, 0.7657], ["Ta", 0.9302, 0.5906, 0.9205], ["Y", 0.1974, 0.8003, 0.5839], ["O", 0.8929, 0.9179, 0.4879], ["O", 0.7056, 0.8517, 0.5867], ["O", 0.8586, 0.4693, 0.847], ["O", 0.865, 0.7301, 0.8438], ["O", 0.8018, 0.2857, 0.6973], ["O", 0.126, 0.1456, 0.8928], ["O", 0.5218, 0.2512, 0.0683], ["Ta", 0.1718, 0.3096, 0.8195], ["Ta", 0.1898, 0.7035, 0.2963], ["O", 0.4823, 0.5803, 0.6007], ["O", 0.141, 0.2327, 0.2325], ["O", 0.8361, 0.2986, 0.4503], ["Ta", 0.3032, 0.9404, 0.1503], ["O", 0.7651, 0.7872, 0.3181], ["O", 0.5466, 0.3051, 0.7264], ["O", 0.2758, 0.6118, 0.1752], ["O", 0.7231, 0.1303, 0.9902], ["Ta", 0.518, 0.1445, 0.7067], ["O", 0.609, 0.4698, 0.8996], ["O", 0.1014, 0.7951, 0.4011], ["O", 0.9674, 0.8817, 0.2418], ["O", 0.7101, 0.6042, 0.6321], ["O", 0.2832, 0.9824, 0.3001], ["O", 0.4681, 0.1301, 0.5529], ["Y", 0.1601, 0.4746, 0.0776], ["O", 0.1698, 0.026, 0.0915], ["Ta", 0.6513, 0.5392, 0.0479], ["O", 0.319, 0.9338, 0.5284], ["Y", 0.7082, 0.4447, 0.7358], ["O", 0.5683, 0.6661, 0.1267], ["O", 0.9152, 0.1166, 0.5847], ["O", 0.4565, 0.4899, 0.0593], ["O", 0.1537, 0.9536, 0.723], ["O", 0.4193, 0.0468, 0.1091], ["Ta", 0.5546, 0.0967, 0.0233], ["Ta", 0.738, 0.1938, 0.3742], ["Y", 0.4991, 0.3669, 0.2224], ["Ta", 0.1054, 0.2032, 0.0757], ["O", 0.5436, 0.7217, 0.4375], ["Ta", 0.4483, 0.8636, 0.8405], ["O", 0.3078, 0.6943, 0.4129], ["O", 0.6607, 0.0707, 0.6978], ["O", 0.5092, 0.9681, 0.36], ["O", 0.0595, 0.8748, 0.9347], ["O", 0.0988, 0.453, 0.8725], ["Ta", 0.212, 0.5871, 0.7963], ["O", 0.0201, 0.7857, 0.6429], ["Ta", 0.4185, 0.5679, 0.4535], ["O", 0.711, 0.0745, 0.4751]]}, "structure_after_r2scan": {"lattice_angstrom": [[11.602, -0.107, -0.156], [-0.107, 11.297, -0.019], [-0.156, -0.019, 11.433]], "sites_fractional": [["O", 0.0225, 0.5958, 0.059], ["Y", 0.4566, 0.348, 0.8962], ["O", 0.9398, 0.4646, 0.5963], ["O", 0.7926, 0.6132, 0.0223], ["Ta", 0.2229, 0.3259, 0.3584], ["O", 0.8817, 0.9572, 0.7435], ["O", 0.0833, 0.3703, 0.4494], ["Ta", 0.9267, 0.2831, 0.5979], ["O", 0.1573, 0.589, 0.6107], ["O", 0.5101, 0.5059, 0.3469], ["Ta", 0.6091, 0.7156, 0.5946], ["O", 0.391, 0.9995, 0.7434], ["O", 0.2945, 0.4334, 0.7883], ["O", 0.3083, 0.4434, 0.4592], ["O", 0.4891, 0.1518, 0.8769], ["Ta", 0.983, 0.8335, 0.7819], ["Ta", 0.4042, 0.6482, 0.0718], ["Ta", 0.7945, 0.0352, 0.1022], ["O", 0.8595, 0.8939, 0.0527], ["Ta", 0.0438, 0.5311, 0.4984], ["O", 0.303, 0.3842, 0.2323], ["O", 0.0706, 0.6683, 0.8302], ["O", 0.2286, 0.3035, 0.0008], ["Ta", 0.9129, 0.8004, 0.3792], ["O", 0.5951, 0.2446, 0.3311], ["O", 0.8152, 0.1291, 0.2424], ["O", 0.6427, 0.9833, 0.146], ["O", 0.1642, 0.8135, 0.1563], ["O", 0.5393, 0.9415, 0.9255], ["O", 0.293, 0.7342, 0.756], ["O", 0.9344, 0.6398, 0.4343], ["O", 0.0676, 0.2855, 0.6993], ["Ta", 0.2405, 0.0406, 0.8217], ["O", 0.4021, 0.8062, 0.1575], ["O", 0.5279, 0.7953, 0.7157], ["O", 0.2712, 0.5998, 0.9598], ["O", 0.4539, 0.7186, 0.9326], ["O", 0.3006, 0.9312, 0.9353], ["O", 0.0062, 0.3273, 0.041], ["O", 0.3011, 0.1921, 0.3998], ["Ta", 0.3851, 0.0384, 0.4317], ["Ta", 0.0285, 0.9158, 0.0922], ["Ta", 0.7957, 0.9965, 0.6034], ["O", 0.1146, 0.5615, 0.3218], ["O", 0.9663, 0.0829, 0.0811], ["O", 0.6744, 0.4319, 0.1598], ["Y", 0.5874, 0.8222, 0.2724], ["O", 0.2949, 0.2027, 0.7725], ["Ta", 0.9286, 0.5968, 0.9229], ["Y", 0.1952, 0.8009, 0.585], ["O", 0.8927, 0.9154, 0.4883], ["O", 0.7095, 0.8498, 0.5862], ["O", 0.8637, 0.4696, 0.8491], ["O", 0.8672, 0.7333, 0.8392], ["O", 0.8079, 0.2857, 0.6933], ["O", 0.125, 0.1425, 0.8929], ["O", 0.5265, 0.2515, 0.0627], ["Ta", 0.1717, 0.3097, 0.8253], ["Ta", 0.1912, 0.703, 0.2947], ["O", 0.4795, 0.5826, 0.6048], ["O", 0.1254, 0.2489, 0.2297], ["O", 0.8343, 0.3049, 0.4477], ["Ta", 0.3024, 0.9424, 0.1416], ["O", 0.7664, 0.7873, 0.3161], ["O", 0.5526, 0.3009, 0.7256], ["O", 0.2829, 0.6115, 0.1798], ["O", 0.7197, 0.1211, 0.987], ["Ta", 0.5221, 0.1372, 0.7068], ["O", 0.6139, 0.4673, 0.9021], ["O", 0.1044, 0.7892, 0.4026], ["O", 0.9714, 0.8826, 0.2463], ["O", 0.7093, 0.6008, 0.6374], ["O", 0.2854, 0.9786, 0.2946], ["O", 0.4649, 0.1315, 0.554], ["Y", 0.1601, 0.4771, 0.0811], ["O", 0.1641, 0.0293, 0.0977], ["Ta", 0.6517, 0.5424, 0.0515], ["O", 0.315, 0.9344, 0.5263], ["Y", 0.7109, 0.4395, 0.7395], ["O", 0.5703, 0.6676, 0.1335], ["O", 0.9185, 0.1189, 0.5771], ["O", 0.4595, 0.4888, 0.0573], ["O", 0.1481, 0.9481, 0.726], ["O", 0.4191, 0.0528, 0.1117], ["Ta", 0.5533, 0.0915, 0.0214], ["Ta", 0.739, 0.1949, 0.3694], ["Y", 0.4984, 0.3631, 0.2198], ["Ta", 0.0953, 0.2051, 0.073], ["O", 0.5463, 0.719, 0.4393], ["Ta", 0.4364, 0.8516, 0.8333], ["O", 0.311, 0.6972, 0.4117], ["O", 0.6626, 0.0664, 0.6949], ["O", 0.5073, 0.9672, 0.3659], ["O", 0.0553, 0.8774, 0.936], ["O", 0.1048, 0.4593, 0.8722], ["Ta", 0.2116, 0.5908, 0.8], ["O", 0.0173, 0.7816, 0.6359], ["Ta", 0.4182, 0.5693, 0.4544], ["O", 0.7127, 0.0735, 0.4704]]}, "run_times": ["r²SCAN and HSE06 on the channel in our DFT code, 2 runs (3 to 12 atoms): 22 to 28 s each on 16 vCPUs (AMD EPYC, Intel Xeon).", "melt, quench and vibrations of the glass with PET-MAD, 6 runs (99 atoms): 1,159 to 2,492 s each on 4 vCPUs (AMD EPYC, Intel Xeon).", "r²SCAN relaxation of the glass in our DFT code, 6 runs (99 atoms): 208 to 518 s each on 16 vCPUs (AMD EPYC, Intel Xeon).", "levels of the glass in our DFT code, once with HSE06 and twice with dielectric-dependent PBE0, 6 runs (99 atoms): 199 to 825 s each on 16 vCPUs (AMD EPYC, Intel Xeon).", "melt and quench of the film with PET-MAD, 16 runs (124 atoms): 1,203 to 2,579 s each on 4 vCPUs (AMD EPYC, Intel Xeon).", "relaxation of the sheet on the film with PET-MAD and D3, 16 runs (160 atoms): 367 to 577 s each on 4 vCPUs (AMD EPYC, Intel Xeon).", "r²SCAN+rVV10 relaxation of the stack in our DFT code, 16 runs (160 atoms): 64 to 126 s each on 16 vCPUs (AMD EPYC, Intel Xeon)."]}